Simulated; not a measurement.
{"formula": "MnCr2SbO8", "space_group": "Cmmm", "property": "relaxed structure and formation energy", "method": {"name": "r²SCAN+U (U = 1.7 eV on Mn and 1 eV on Cr)", "program": "dft", "known_error": "On oxides and halides with a U in our tests, it missed measured formation enthalpies by 0.03 eV per atom and volumes by 1% on average. Its competing phases and elements may have used any of our builds. Put on one zero, their energies agreed within 0.13 meV per atom in nine of ten, but about one magnetic run in fifty ended in another state."}, "notes": ["A learned potential took the relaxation's first steps, and DFT finished it. No distortion of lower symmetry was looked for, except any that an order of spins or orbitals brings, so the crystal may be unstable against one.", "The values with spin–orbit coupling rest on a further run, with no atom moved and the spins started along c. All the others leave it out.", "The hull is built from a list of measured and predicted phases of these elements, in the same method. Most of those were relaxed by a learned potential and then loosely by DFT, which in a few left the potential's cell as it was.", "The energies of the metals with a U, and of O₂, F₂ and Cl₂, each have a shift that is fitted to measured formation enthalpies.", "The states at the Fermi level are averaged over about 0.1 eV.", "A label such as O1 counts that element's sites, in the structure's order.", "The formation energy is relative to Mn's fitted energy, Cr's fitted energy, rhombohedral Sb and O₂'s fitted energy.", "Our list of phases has no other structure of this formula, so none was compared.", "r²SCAN+U can choose the wrong magnetic order, or give one to a crystal that really has none."], "caution": "Some of these results are doubtful; see the notes after them.", "values": {"formation_energy_eV_per_atom": -1.958, "energy_above_hull_meV_per_atom": 19, "band_gap_eV": 0.0, "states_at_fermi_level_per_eV_per_atom": 0.17, "unenhanced_sommerfeld_coefficient_mJ_per_K2_per_mol_of_atoms": 0.39, "density_g_per_cm3": 5.62, "volume_Å3_per_atom": 10.07, "magnetic_order": "ferrimagnetic", "kind_of_order_is_decided_in_this_method": false, "net_moment_μB_per_formula_unit": 2.0, "formation_energy_with_spin_orbit_eV_per_atom": -1.954, "band_gap_with_spin_orbit_eV": 0.0, "states_at_fermi_level_with_spin_orbit_per_eV_per_atom": 0.17, "dimensions_of_bonding": 3, "is_polar": false, "nearest_neighbours_Å": {"Mn–O": 1.9, "Cr–O": 1.91, "Sb–O": 1.95}, "neighbours": {"Mn": "6 O (4 at 1.90 and 2 at 1.91 Å) [MnO₆ octahedron, angles 82 to 98°]", "Cr": "6 O (2 at 1.91, 2 at 1.95 and 2 at 1.96 Å) [CrO₆ octahedron, angles 76 to 101°]", "Sb": "6 O (2 at 1.95 and 4 at 1.99 Å) [SbO₆ octahedron, angles 78 to 102°]", "O1": "1 Mn at 1.91 Å and 2 Cr at 1.91 Å", "O2": "1 Sb at 1.95 Å and 2 Cr at 1.96 Å", "O3": "1 Mn at 1.90 Å, 1 Cr at 1.95 Å and 1 Sb at 1.99 Å"}, "shortest_distances_of_other_pairs_Å": {"Cr–Cr": 2.88, "Mn–Sb": 2.98, "Mn–Cr": 3.48, "Cr–Sb": 3.52}, "lowest_mixture_of_other_formulas": [{"formula": "CrSbO4", "space_group": "I4_1md", "share_of_atoms": 0.5, "formation_energy_eV_per_atom": -1.996, "structure_is_by_analogy": true}, {"formula": "CrO2", "space_group": "P4_2/mnm", "share_of_atoms": 0.25, "formation_energy_eV_per_atom": -2.077, "structure_is_from": "the Materials Project"}, {"formula": "MnO2", "space_group": "P4_2/mnm", "share_of_atoms": 0.25, "formation_energy_eV_per_atom": -1.836, "structure_is_from": "the Materials Project"}], "energy_above_that_mixture_meV_per_atom": 19}, "structure": {"cell": {"a": 6.327, "b": 6.399, "c": 5.967}, "sites": [["Mn", "2a", 0, 0, 0], ["Cr", "4l", 0, 0.5, 0.2414], ["Sb", "2d", 0, 0, 0.5], ["O", "4g", 0.3016, 0, 0], ["O", "4h", 0.3088, 0, 0.5], ["O", "8n", 0, 0.1946, 0.2406]], "relaxed_in": "r²SCAN+U (U = 1.7 eV on Mn and 1 eV on Cr)", "before_relaxation": {"source": "a calculated one from the Alexandria database", "space_group": "Cmmm", "cell": {"a": 6.438, "b": 6.532, "c": 6.083}, "sites": [["Mn", "2a", 0, 0, 0], ["Cr", "4l", 0, 0.5, 0.2437], ["Sb", "2d", 0, 0, 0.5], ["O", "4g", 0.3028, 0, 0], ["O", "4h", 0.3088, 0, 0.5], ["O", "8n", 0, 0.1933, 0.2436]]}}, "notes_on_the_results": {"notes": ["Through its 6 O, Mn shares edges with 2 Sb, and corners with 8 Cr. Through its 6 O, Cr shares edges with 2 Cr, and corners with 4 Mn and 4 Sb. Through its 6 O, Sb shares edges with 2 Mn, and corners with 8 Cr.", "The magnetic order is undecided, since the lowest states are too close to rank with confidence.", "Occupations of the d shells' natural orbitals, out of 1 for each spin, with U = 1 eV on Cr and 1.7 eV on Mn: Mn, majority 0.99 × 3, 0.45, 0.43 and minority 0.33 × 2, 0.20, 0.15, 0.07; Cr, majority 0.98, 0.90, 0.82, 0.34 × 2 and minority 0.27, 0.26, 0.12, 0.11, 0.08.", "The electrons with a U may settle in several states, and this is the lowest that a search found in this cell.", "Its Fermi level lies about 0.7 eV below a gap of about 0.4 eV, with 1 hole between them for every 12 atoms.", "The crystal comes out as a metal with its U, which suits insulators: a U favours moments, and an order of charges or orbitals that would open a gap can be missed."]}, "run_times": {"relaxation_and_ground_state": ["The learned potential PET-OMat, first guess at the structure, which DFT may not use (12 atoms): 7 s on 4 vCPUs (AMD EPYC).", "r²SCAN+U single point, 22 runs: from 8 s (12 atoms, 36 k-points, spin-polarised, light settings) to 24 s (24 atoms, 75 k-points, spin-polarised, light settings) on 4 vCPUs (AMD EPYC), summing to 4.6 min.", "r²SCAN+U single point, 15 runs (spin-polarised): from 8 s (24 atoms, 96 k-points, light settings) to 71 s (24 atoms, 384 k-points) on 16 vCPUs (AMD EPYC), summing to 5.3 min.", "r²SCAN+U search for the lowest filling of the orbitals, 2 runs (12 atoms, 32 k-points, spin-polarised, light settings): 10 to 12 s each on 4 vCPUs (AMD EPYC).", "r²SCAN+U relaxation, 6 runs (spin-polarised): from 14 s (12 atoms, 300 k-points, 7 steps) to 69 s (24 atoms, 144 k-points, 8 steps) on 16 vCPUs (AMD EPYC), summing to 3.0 min.", "r²SCAN+U single point with band energies, 2 runs (12 atoms, 768 k-points, spin-polarised): 16 s (bands at 4 k-points) and 24 s (bands at 310 k-points) on 16 vCPUs (AMD EPYC).", "r²SCAN+U single point with density of states (12 atoms, 245 k-points, 1,960-point k-mesh for the density of states, spin-polarised): 17 s on 16 vCPUs (AMD EPYC).", "r²SCAN+U+SOC single point with density of states (12 atoms, 245 k-points, 1,960-point k-mesh for the density of states): 51 s on 16 vCPUs (AMD EPYC).", "Together these used 3.0 vCPU-hours."]}}